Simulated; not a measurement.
{"formula": "Cs3TlSe3", "space_group": "C2/m", "property": "spin–orbit splittings at the band edges", "method": {"name": "r²SCAN with spin–orbit coupling", "program": "dft", "known_error": "In our tests on 11 semiconductors with no atom heavier than tellurium, r²SCAN's split-off energies were typically 5% under the measured ones (in Carrier and Wei, arXiv:cond-mat/0403409), while its gaps are usually too narrow, and its spin splittings have had only one test against measurement (Sakano et al., arXiv:1205.3005)."}, "notes": ["The bands, and so the gap, were made self-consistent with spin–orbit coupling, with no atom moved.", "The crystal has an inversion, which with time reversal keeps every level twofold, so no band's spins are split.", "Coordinates of k are in the reciprocal axes of the conventional cell.", "The remaining notes are on the crystal's structure and ground state.", "The gap in r²SCAN+rVV10 is typically 20 to 30% too narrow, by our tests."], "values": {"r²SCAN_gap_without_the_coupling_eV": 1.93, "r²SCAN_gap_with_the_coupling_eV": 1.89, "valence_top_at": "zone-boundary point k = (0.5, 0.5, −0.5)", "conduction_bottom_at": "Γ", "valence_spin_splitting_meV": 0, "valence_spin_splitting_coefficient_α_eV_Å": 0, "conduction_spin_splitting_meV": 0, "conduction_spin_splitting_coefficient_α_eV_Å": 0}, "structure": {"cell": {"a": 9.723, "b": 14.216, "c": 8.593, "beta": 102.34}, "sites": [["Cs", "4g", 0, 0.1699, 0], ["Cs", "4h", 0, 0.2453, 0.5], ["Cs", "4i", 0.3903, 0, 0.1509], ["Tl", "4i", 0.1757, 0, 0.6564], ["Se", "4i", 0.1052, 0, 0.3315], ["Se", "8j", 0.2009, 0.3476, 0.2142]], "relaxed_in": "r²SCAN+rVV10", "starting_structure": "a calculated one from the Open Quantum Materials Database"}, "ground_state": {"method": "r²SCAN+rVV10", "program": "dft", "energy_above_hull_meV_per_atom": 6, "magnetic_order": "none"}, "notes_on_the_results": {"notes": ["Without the coupling, the valence edge at the zone-boundary point k = (0.5, 0.5, −0.5) has three levels within 129 meV. With it, the second pair of levels there lies 73 meV lower than the first, and the third 201 meV lower. The closest fit to one threefold level has a split-off energy of 136 meV. That doesn't count as a value, since without the coupling another level lies only 44 meV beyond them, and may be among those pairs.", "Without the coupling, the conduction edge isn't a threefold level that lies clear of the other bands, so it gets no split-off energy.", "The remaining notes are on the crystal's structure and ground state.", "The crystal lies 6 meV per atom above another structure of this formula, one built by analogy with a form of Cs₃GaSe₃, in space group P2_1/c."]}, "run_times": {"this_property": ["r²SCAN single point (14 atoms, 16 k-points): 17 s on 4 vCPUs (Intel Xeon).", "r²SCAN single point (14 atoms, 80 k-points): 13 s on 16 vCPUs (Intel Xeon).", "r²SCAN single point with band energies, 2 runs (14 atoms, 16 k-points): 16 s (bands at 36 k-points) and 20 s (bands at 48 k-points) on 16 vCPUs (Intel Xeon).", "r²SCAN+SOC single point with band energies (14 atoms, 16 k-points, with a search for the band edges over many further k-points): 14 s on 16 vCPUs (AMD EPYC).", "Together these used 18 vCPU-minutes."]}}